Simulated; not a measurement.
{"material": "amorphous Al₁O₁.₂₉N₀.₁₄ on Si₃Ge", "family": "amorphous insulators on silicon, germanium and other cubic channels", "design": {"channel": "Si3Ge", "host": "Al", "guest": "Al", "share": 0.1, "nitrogen": 0.1}, "what": "one periodic stack of amorphous Al₁O₁.₂₉N₀.₁₄ and Si₃Ge(001), with two interfaces", "formula": "Al58Ge24N10O88Si64", "method": "A stack is periodic, with two abrupt interfaces on Si₃Ge(001), and has no native oxide, interlayer, hydrogen or fixed charge. The insulator has just enough extra anions to take the electrons of the faces' cut bonds. The channel is an unstrained, ordered cell of eight atoms, and not a random alloy. The insulator was melted and quenched between the faces by the learned potential PET-MAD, with every mass set to 25 u, under restraints that keep the channel whole, its back bonds free of anions, the anions apart and the film unpolarised. Then r²SCAN relaxed it for up to about eight steps at one k-point, with the channel's inner planes held, and lined up the two sides by the potentials at their atoms. The insulator's edges are medians over 6 cells of the glass alone, which PET-MAD quenched and r²SCAN relaxed. They are from PBE0 with 1/ε∞ of exact exchange, in one snapshot of PET-MAD's zero-point and 300 K vibrations. The channel's edges are HSE06's at r²SCAN's lattice, with the valence edge raised as spin–orbit coupling raises r²SCAN's. The code is our DFT code, but for the channel's lattice and spin–orbit shift and the glass's ε∞, which are VASP's.", "check_against_measurements": {"summary": "This method failed its check, against internal photoemission from one group on 12 channels and photoemission from seven groups on silicon. Between channels, a change in the insulator's conduction edge over the channel's valence edge was 0.68 eV off (root mean square), where 0.5 was allowed and predicting no change gives 0.70. A change of insulator was 0.69 eV off for electrons, against 0.64, and 0.87 for holes, against 0.92. Without silica, both were about twice as far off as predicting no change. Against internal photoemission, the conduction edges of insulators other than silica lay 0.5 eV too low on silicon, on average, and 0.5 eV too high on germanium. Barriers for holes were 0.7 eV too high on average, and Al₂O₃'s and HfO₂'s on silicon 0.9 to 2.3 eV too high. Nine of the alloy channels weren't compared, SiGe among them. The channel's gap, which the barrier for electrons subtracts, is unchecked, as are the density, the permittivity and the bonds.", "properties": {}}, "caveats": ["The potential feels no long-range field, and it sets where the ions near the interface end up, and so the interface's dipole. Melting eight pairs again in r²SCAN moved their mean barriers by up to 0.7 eV, and the standard errors leave that out.", "A stack has a gap if r²SCAN gives it over 0.3 eV at its one k-point. The others are averaged in, and the mean is unsound if they are the majority.", "By our own rule, a cell is partly crystallised if its cations' strongest Bragg peak is over half a perfect crystal's. Glassy ones have 0.15 to 0.4 of it, and some lie between.", "The hybrid's gaps of these glasses can miss those of real films by about 2 eV either way. Silica's is 9.9 eV against a measured 8.9 (Afanas'ev and Stesmans, 2000)."], "against_photoemission": "This very pair wasn't compared. In the check's Al₂O₃ on Si, the insulator's conduction edge over the channel's valence edge is 1.37 eV below the median of 4 series of measurements (whose values span 0.6 eV), and the barrier for holes is 1.87 eV above the median of 6 series of measurements (whose values span 1.0 eV). Nitrogen moves the valence edge, and this design may miss by another amount.", "this_stack": {"electron_barrier_ev": null, "hole_barrier_ev": null, "r2scan_gap_at_one_k_point_ev": 0.481}, "mean_of_all_stacks": {"electron_barrier_ev": null, "hole_barrier_ev": null, "percent_with_a_gap": 80.0}, "partly_crystallised": false, "strongest_bragg_peak_of_the_cations": 0.21, "mean_atom_of_the_channel_faces": {"bonds_to_insulator_anions": 1.938, "bonds_to_insulator_cations": 0.062, "bonds_along_the_face": 0.0, "share_with_under_four_bonds": 0.0}, "largest_force_left_ev_angstrom": 0.085, "quench_ps": 14.1, "structure_from_learned_potential": {"lattice_angstrom": [[10.99, 0.0, 0.0], [0.0, 10.99, 0.0], [0.0, 0.0, 31.659]], "sites_fractional": [["Si", 0.9952, 0.0214, 0.4408], ["Si", 0.3116, 0.2854, 0.4417], ["Si", 0.0221, 0.5308, 0.4326], ["Si", 0.2349, 0.7274, 0.437], ["Si", 0.5307, 0.0159, 0.4338], ["Si", 0.7245, 0.2298, 0.433], ["Si", 0.4969, 0.5006, 0.4239], ["Si", 0.7108, 0.7083, 0.4355], ["Ge", 0.1354, 0.3699, 0.3979], ["Si", 0.3861, 0.1311, 0.3936], ["Ge", 0.1211, 0.8813, 0.3978], ["Si", 0.3677, 0.6303, 0.3872], ["Ge", 0.6252, 0.3686, 0.3864], ["Si", 0.8735, 0.1275, 0.3915], ["Ge", 0.6271, 0.8669, 0.3911], ["Si", 0.8744, 0.6315, 0.3909], ["Si", 0.0036, 0.2519, 0.3501], ["Ge", 0.2512, 0.0032, 0.3508], ["Si", 0.0009, 0.7574, 0.3488], ["Ge", 0.2456, 0.4961, 0.3468], ["Si", 0.498, 0.2466, 0.3451], ["Ge", 0.7529, 0.9989, 0.3473], ["Si", 0.4979, 0.7509, 0.3463], ["Ge", 0.755, 0.5016, 0.3465], ["Si", 0.1236, 0.1264, 0.3037], ["Si", 0.3764, 0.3736, 0.3037], ["Si", 0.1236, 0.6264, 0.3037], ["Si", 0.3764, 0.8736, 0.3037], ["Si", 0.6236, 0.1264, 0.3037], ["Si", 0.8764, 0.3736, 0.3037], ["Si", 0.6236, 0.6264, 0.3037], ["Si", 0.8764, 0.8736, 0.3037], ["Si", 0.9986, 0.0014, 0.2613], ["Si", 0.2514, 0.2486, 0.2613], ["Si", 0.9986, 0.5014, 0.2613], ["Si", 0.2514, 0.7486, 0.2613], ["Si", 0.4986, 0.0014, 0.2613], ["Si", 0.7514, 0.2486, 0.2613], ["Si", 0.4986, 0.5014, 0.2613], ["Si", 0.7514, 0.7486, 0.2613], ["Ge", 0.1236, 0.3736, 0.2179], ["Si", 0.3764, 0.1264, 0.2179], ["Ge", 0.1236, 0.8736, 0.2179], ["Si", 0.3764, 0.6264, 0.2179], ["Ge", 0.6236, 0.3736, 0.2179], ["Si", 0.8764, 0.1264, 0.2179], ["Ge", 0.6236, 0.8736, 0.2179], ["Si", 0.8764, 0.6264, 0.2179], ["Si", 0.9986, 0.2486, 0.1736], ["Ge", 0.2514, 0.0014, 0.1736], ["Si", 0.9986, 0.7486, 0.1736], ["Ge", 0.2514, 0.5014, 0.1736], ["Si", 0.4986, 0.2486, 0.1736], ["Ge", 0.7514, 0.0014, 0.1736], ["Si", 0.4986, 0.7486, 0.1736], ["Ge", 0.7514, 0.5014, 0.1736], ["Si", 0.1236, 0.1264, 0.1302], ["Si", 0.3764, 0.3736, 0.1302], ["Si", 0.1236, 0.6264, 0.1302], ["Si", 0.3764, 0.8736, 0.1302], ["Si", 0.6236, 0.1264, 0.1302], ["Si", 0.8764, 0.3736, 0.1302], ["Si", 0.6236, 0.6264, 0.1302], ["Si", 0.8764, 0.8736, 0.1302], ["Si", 0.9967, 0.0021, 0.0893], ["Si", 0.2551, 0.2497, 0.0861], ["Si", 0.999, 0.4991, 0.0853], ["Si", 0.2476, 0.7548, 0.087], ["Si", 0.4995, 0.9999, 0.0855], ["Si", 0.7561, 0.2495, 0.089], ["Si", 0.4969, 0.5003, 0.0883], ["Si", 0.756, 0.7478, 0.0866], ["Ge", 0.1285, 0.3727, 0.0413], ["Si", 0.381, 0.1308, 0.0405], ["Ge", 0.1114, 0.878, 0.0439], ["Si", 0.3799, 0.6331, 0.0459], ["Ge", 0.6254, 0.3704, 0.0478], ["Si", 0.8873, 0.1335, 0.0461], ["Ge", 0.6346, 0.8759, 0.0429], ["Si", 0.881, 0.6288, 0.0403], ["Si", 0.0202, 0.2331, 0.9977], ["Ge", 0.2282, 0.0178, 0.9994], ["Si", 0.0125, 0.7422, 0.9956], ["Ge", 0.2316, 0.5355, 0.0001], ["Si", 0.5307, 0.2355, 0.0001], ["Ge", 0.7476, 0.0308, 0.0005], ["Si", 0.5229, 0.7327, 0.0035], ["Ge", 0.7258, 0.5161, 0.0014], ["O", 0.0722, 0.1298, 0.463], ["O", 0.3589, 0.3371, 0.7257], ["O", 0.2391, 0.5646, 0.7775], ["O", 0.7255, 0.4552, 0.9473], ["Al", 0.0846, 0.7297, 0.6846], ["Al", 0.1663, 0.5518, 0.7283], ["O", 0.3648, 0.6603, 0.6026], ["N", 0.2144, 0.5079, 0.8625], ["O", 0.4605, 0.1156, 0.608], ["O", 0.3789, 0.9224, 0.5508], ["O", 0.7684, 0.3006, 0.4741], ["O", 0.4064, 0.4018, 0.4496], ["Al", 0.726, 0.8994, 0.7614], ["Al", 0.5738, 0.4122, 0.927], ["O", 0.2551, 0.5062, 0.9436], ["Al", 0.9096, 0.7847, 0.8284], ["Al", 0.9832, 0.748, 0.5935], ["O", 0.8441, 0.9142, 0.7995], ["O", 0.1358, 0.9956, 0.5323], ["O", 0.8313, 0.1457, 0.8405], ["N", 0.5945, 0.5988, 0.4493], ["Al", 0.5193, 0.1727, 0.6595], ["Al", 0.3884, 0.078, 0.8581], ["O", 0.8405, 0.4227, 0.8596], ["Al", 0.1669, 0.3308, 0.592], ["O", 0.6197, 0.0508, 0.6713], ["O", 0.9863, 0.0596, 0.9024], ["O", 0.9857, 0.4972, 0.9213], ["O", 0.6468, 0.6352, 0.6063], ["Al", 0.5, 0.4014, 0.7095], ["O", 0.128, 0.655, 0.987], ["O", 0.6037, 0.3428, 0.8786], ["O", 0.3026, 0.766, 0.4801], ["O", 0.7249, 0.5294, 0.5256], ["O", 0.754, 0.8564, 0.6431], ["Al", 0.7694, 0.6923, 0.6369], ["Al", 0.8309, 0.4224, 0.5001], ["N", 0.1159, 0.1505, 0.7069], ["O", 0.4604, 0.7997, 0.9651], ["O", 0.7885, 0.6791, 0.8387], ["O", 0.5571, 0.8193, 0.8442], ["O", 0.7227, 0.1712, 0.7521], ["Al", 0.908, 0.9056, 0.676], ["Al", 0.8296, 0.1008, 0.8979], ["Al", 0.3819, 0.8041, 0.8318], ["O", 0.4056, 0.7343, 0.7801], ["O", 0.5688, 0.0938, 0.8443], ["Al", 0.8674, 0.5378, 0.8213], ["O", 0.6267, 0.1327, 0.9842], ["O", 0.4899, 0.9425, 0.475], ["O", 0.1287, 0.6269, 0.4474], ["Al", 0.7447, 0.2897, 0.8565], ["O", 0.49, 0.3255, 0.9625], ["Al", 0.818, 0.9939, 0.5944], ["O", 0.0542, 0.8857, 0.7054], ["O", 0.5922, 0.9853, 0.7689], ["O", 0.5204, 0.8595, 0.6132], ["O", 0.9189, 0.0325, 0.6411], ["O", 0.1414, 0.7582, 0.58], ["Al", 0.7802, 0.5004, 0.5784], ["Al", 0.8666, 0.5566, 0.7206], ["O", 0.9555, 0.8006, 0.9541], ["O", 0.8057, 0.9609, 0.7166], ["Al", 0.1389, 0.9951, 0.7367], ["O", 0.8399, 0.2167, 0.6803], ["Al", 0.5965, 0.8906, 0.6609], ["O", 0.372, 0.1404, 0.6814], ["O", 0.2111, 0.7832, 0.8291], ["O", 0.2617, 0.2643, 0.6307], ["Al", 0.4204, 0.5668, 0.7786], ["Al", 0.9718, 0.9819, 0.5306], ["O", 0.4722, 0.5075, 0.8968], ["Al", 0.6415, 0.7058, 0.8186], ["N", 0.1281, 0.397, 0.7071], ["N", 0.5177, 0.8059, 0.7008], ["O", 0.5509, 0.5782, 0.8194], ["O", 0.8769, 0.4556, 0.6769], ["O", 0.9273, 0.9502, 0.479], ["O", 0.2901, 0.219, 0.4864], ["O", 0.6835, 0.7451, 0.766], ["O", 0.9999, 0.6429, 0.8174], ["Al", 0.3322, 0.5815, 0.8988], ["O", 0.46, 0.9788, 0.899], ["Al", 0.1271, 0.1289, 0.9099], ["Al", 0.4232, 0.8332, 0.5065], ["Al", 0.7555, 0.349, 0.6607], ["O", 0.6074, 0.6214, 0.9865], ["O", 0.1246, 0.142, 0.9711], ["Al", 0.2225, 0.9071, 0.571], ["N", 0.0809, 0.0107, 0.7923], ["O", 0.1094, 0.5894, 0.6451], ["O", 0.9408, 0.2297, 0.773], ["Al", 0.9288, 0.0771, 0.8011], ["Al", 0.6044, 0.9549, 0.8703], ["O", 0.6297, 0.1215, 0.4469], ["O", 0.2191, 0.9935, 0.6161], ["O", 0.9449, 0.4898, 0.4724], ["N", 0.8333, 0.475, 0.7686], ["Al", 0.2495, 0.2639, 0.6896], ["O", 0.1966, 0.4747, 0.5766], ["Al", 0.9181, 0.9072, 0.9158], ["O", 0.1094, 0.2425, 0.5486], ["O", 0.4509, 0.1591, 0.7711], ["O", 0.2554, 0.9438, 0.9517], ["O", 0.7602, 0.9495, 0.8866], ["Al", 0.6326, 0.6405, 0.5035], ["O", 0.874, 0.6272, 0.5961], ["O", 0.0155, 0.6259, 0.722], ["Al", 0.3536, 0.283, 0.7808], ["O", 0.7914, 0.2487, 0.9091], ["O", 0.2188, 0.0381, 0.875], ["Al", 0.1611, 0.6271, 0.8225], ["Al", 0.2266, 0.3351, 0.8461], ["Al", 0.2176, 0.6122, 0.6006], ["O", 0.372, 0.9628, 0.8176], ["O", 0.9152, 0.8763, 0.5686], ["Al", 0.4277, 0.9988, 0.7658], ["Al", 0.8674, 0.3913, 0.9225], ["Al", 0.1277, 0.4518, 0.9102], ["O", 0.3501, 0.2312, 0.8452], ["O", 0.2359, 0.6954, 0.7059], ["Al", 0.7966, 0.3125, 0.7701], ["N", 0.0202, 0.3009, 0.624], ["O", 0.7532, 0.6507, 0.6925], ["Al", 0.5087, 0.7078, 0.5925], ["Al", 0.0325, 0.4417, 0.6595], ["O", 0.6726, 0.0122, 0.5746], ["O", 0.8323, 0.0165, 0.9538], ["N", 0.5079, 0.5492, 0.73], ["O", 0.9987, 0.8561, 0.8671], ["Al", 0.9918, 0.1712, 0.6623], ["O", 0.8874, 0.3878, 0.5497], ["N", 0.601, 0.3038, 0.6812], ["Al", 0.9543, 0.2572, 0.5706], ["O", 0.1901, 0.2966, 0.7911], ["O", 0.9396, 0.3079, 0.9662], ["O", 0.4119, 0.4157, 0.8051], ["Al", 0.6077, 0.6776, 0.72], ["O", 0.5264, 0.7261, 0.5327], ["Al", 0.5236, 0.4389, 0.8447], ["Al", 0.7406, 0.1078, 0.7026], ["Al", 0.1631, 0.1477, 0.5079], ["Al", 0.5182, 0.9883, 0.5799], ["Al", 0.136, 0.9294, 0.8394], ["Al", 0.6062, 0.147, 0.792], ["Al", 0.0802, 0.2737, 0.7484], ["Al", 0.3117, 0.1087, 0.6304], ["O", 0.9623, 0.7727, 0.6487], ["O", 0.3556, 0.7421, 0.8894], ["O", 0.3027, 0.936, 0.7359], ["O", 0.1432, 0.2883, 0.8938], ["O", 0.9032, 0.106, 0.5598], ["O", 0.6668, 0.3034, 0.8065], ["Al", 0.3755, 0.8678, 0.9266], ["O", 0.7317, 0.3851, 0.6097], ["Al", 0.365, 0.783, 0.7243]]}, "structure_after_r2scan": {"lattice_angstrom": [[10.99, 0.0, 0.0], [0.0, 10.99, 0.0], [0.0, 0.0, 31.659]], "sites_fractional": [["Si", 0.9928, 0.0185, 0.4414], ["Si", 0.3092, 0.2815, 0.4425], ["Si", 0.0187, 0.5319, 0.434], ["Si", 0.2344, 0.7247, 0.437], ["Si", 0.5313, 0.0129, 0.4349], ["Si", 0.7236, 0.2282, 0.4335], ["Si", 0.4949, 0.498, 0.4261], ["Si", 0.7101, 0.7064, 0.4393], ["Ge", 0.1326, 0.3696, 0.3984], ["Si", 0.3848, 0.128, 0.3937], ["Ge", 0.1199, 0.8798, 0.3976], ["Si", 0.3677, 0.628, 0.3874], ["Ge", 0.625, 0.3681, 0.3868], ["Si", 0.8726, 0.1257, 0.3917], ["Ge", 0.629, 0.8628, 0.3914], ["Si", 0.8709, 0.6321, 0.3912], ["Si", 0.0025, 0.2507, 0.3503], ["Ge", 0.2505, 0.002, 0.3507], ["Si", 0.9994, 0.7554, 0.3492], ["Ge", 0.2451, 0.4951, 0.3473], ["Si", 0.4972, 0.2458, 0.3458], ["Ge", 0.7515, 0.998, 0.3476], ["Si", 0.4973, 0.7499, 0.3469], ["Ge", 0.7542, 0.5017, 0.3469], ["Si", 0.1236, 0.1264, 0.3037], ["Si", 0.3764, 0.3736, 0.3037], ["Si", 0.1236, 0.6264, 0.3037], ["Si", 0.3764, 0.8736, 0.3037], ["Si", 0.6236, 0.1264, 0.3037], ["Si", 0.8764, 0.3736, 0.3037], ["Si", 0.6236, 0.6264, 0.3037], ["Si", 0.8764, 0.8736, 0.3037], ["Si", 0.9986, 0.0014, 0.2613], ["Si", 0.2514, 0.2486, 0.2613], ["Si", 0.9986, 0.5014, 0.2613], ["Si", 0.2514, 0.7486, 0.2613], ["Si", 0.4986, 0.0014, 0.2613], ["Si", 0.7514, 0.2486, 0.2613], ["Si", 0.4986, 0.5014, 0.2613], ["Si", 0.7514, 0.7486, 0.2613], ["Ge", 0.1236, 0.3736, 0.2179], ["Si", 0.3764, 0.1264, 0.2179], ["Ge", 0.1236, 0.8736, 0.2179], ["Si", 0.3764, 0.6264, 0.2179], ["Ge", 0.6236, 0.3736, 0.2179], ["Si", 0.8764, 0.1264, 0.2179], ["Ge", 0.6236, 0.8736, 0.2179], ["Si", 0.8764, 0.6264, 0.2179], ["Si", 0.9986, 0.2486, 0.1736], ["Ge", 0.2514, 0.0014, 0.1736], ["Si", 0.9986, 0.7486, 0.1736], ["Ge", 0.2514, 0.5014, 0.1736], ["Si", 0.4986, 0.2486, 0.1736], ["Ge", 0.7514, 0.0014, 0.1736], ["Si", 0.4986, 0.7486, 0.1736], ["Ge", 0.7514, 0.5014, 0.1736], ["Si", 0.1236, 0.1264, 0.1302], ["Si", 0.3764, 0.3736, 0.1302], ["Si", 0.1236, 0.6264, 0.1302], ["Si", 0.3764, 0.8736, 0.1302], ["Si", 0.6236, 0.1264, 0.1302], ["Si", 0.8764, 0.3736, 0.1302], ["Si", 0.6236, 0.6264, 0.1302], ["Si", 0.8764, 0.8736, 0.1302], ["Si", 0.996, 0.002, 0.0897], ["Si", 0.2533, 0.2505, 0.0863], ["Si", 0.9978, 0.4986, 0.0856], ["Si", 0.2466, 0.7545, 0.0872], ["Si", 0.4987, 0.9997, 0.0859], ["Si", 0.7553, 0.2503, 0.0893], ["Si", 0.4963, 0.5002, 0.0886], ["Si", 0.754, 0.7485, 0.0868], ["Ge", 0.1252, 0.3714, 0.0411], ["Si", 0.3775, 0.1293, 0.0411], ["Ge", 0.1089, 0.8765, 0.0443], ["Si", 0.3771, 0.631, 0.0461], ["Ge", 0.6229, 0.3692, 0.0479], ["Si", 0.8844, 0.1314, 0.0467], ["Ge", 0.6311, 0.875, 0.0429], ["Si", 0.8774, 0.6267, 0.0409], ["Si", 0.0164, 0.2297, 0.9982], ["Ge", 0.2253, 0.0157, 0.0005], ["Si", 0.0093, 0.739, 0.9969], ["Ge", 0.228, 0.5337, 0.0011], ["Si", 0.5271, 0.233, 0.0012], ["Ge", 0.7441, 0.0293, 0.0019], ["Si", 0.5196, 0.7304, 0.0041], ["Ge", 0.7225, 0.5145, 0.0019], ["O", 0.071, 0.1262, 0.4631], ["O", 0.3519, 0.3299, 0.7265], ["O", 0.2307, 0.5588, 0.7786], ["O", 0.7203, 0.4518, 0.9481], ["Al", 0.0778, 0.7231, 0.6857], ["Al", 0.1592, 0.545, 0.7293], ["O", 0.3607, 0.6497, 0.6037], ["N", 0.2062, 0.5029, 0.8637], ["O", 0.4551, 0.1079, 0.6091], ["O", 0.3742, 0.917, 0.5513], ["O", 0.769, 0.2993, 0.4741], ["O", 0.4039, 0.3973, 0.4497], ["Al", 0.7167, 0.8927, 0.7623], ["Al", 0.568, 0.41, 0.928], ["O", 0.2475, 0.5019, 0.9448], ["Al", 0.9011, 0.7787, 0.8294], ["Al", 0.9788, 0.7395, 0.5945], ["O", 0.8348, 0.9076, 0.8005], ["O", 0.1313, 0.9891, 0.5325], ["O", 0.8253, 0.1401, 0.8418], ["N", 0.5918, 0.5951, 0.4512], ["Al", 0.513, 0.1653, 0.6608], ["Al", 0.3805, 0.0729, 0.8592], ["O", 0.837, 0.4156, 0.8607], ["Al", 0.1605, 0.3231, 0.5932], ["O", 0.6133, 0.0433, 0.6722], ["O", 0.9793, 0.0542, 0.9038], ["O", 0.9786, 0.4926, 0.9238], ["O", 0.6412, 0.6275, 0.6073], ["Al", 0.4926, 0.3948, 0.7101], ["O", 0.1271, 0.655, 0.9883], ["O", 0.5986, 0.3431, 0.8794], ["O", 0.3028, 0.7639, 0.4797], ["O", 0.7212, 0.5241, 0.5267], ["O", 0.7479, 0.8493, 0.6436], ["Al", 0.7637, 0.6851, 0.6379], ["Al", 0.8287, 0.4204, 0.5014], ["N", 0.1092, 0.1434, 0.708], ["O", 0.4575, 0.796, 0.9654], ["O", 0.7801, 0.6722, 0.8397], ["O", 0.5493, 0.8144, 0.8452], ["O", 0.7164, 0.1633, 0.7532], ["Al", 0.9012, 0.8981, 0.6769], ["Al", 0.8223, 0.0956, 0.899], ["Al", 0.3738, 0.7992, 0.8325], ["O", 0.3968, 0.7286, 0.781], ["O", 0.5629, 0.089, 0.8454], ["Al", 0.8602, 0.5315, 0.8222], ["O", 0.6231, 0.1301, 0.9856], ["O", 0.4901, 0.9402, 0.4761], ["O", 0.1268, 0.6266, 0.4477], ["Al", 0.7373, 0.2843, 0.8575], ["O", 0.4858, 0.3215, 0.9633], ["Al", 0.8122, 0.9846, 0.5955], ["O", 0.0466, 0.8785, 0.7065], ["O", 0.584, 0.9796, 0.7699], ["O", 0.5138, 0.8519, 0.6141], ["O", 0.9134, 0.0245, 0.6418], ["O", 0.1372, 0.7509, 0.5807], ["Al", 0.7738, 0.4937, 0.5796], ["Al", 0.8597, 0.5489, 0.7216], ["O", 0.9517, 0.7966, 0.9554], ["O", 0.798, 0.9527, 0.7174], ["Al", 0.1309, 0.9877, 0.7381], ["O", 0.8325, 0.2082, 0.6808], ["Al", 0.5901, 0.8831, 0.6619], ["O", 0.3657, 0.1327, 0.6824], ["O", 0.2034, 0.7774, 0.8304], ["O", 0.2553, 0.2561, 0.6316], ["Al", 0.4123, 0.5612, 0.7794], ["Al", 0.9669, 0.9746, 0.5316], ["O", 0.4631, 0.5033, 0.8985], ["Al", 0.6332, 0.7002, 0.8199], ["N", 0.1211, 0.3899, 0.7081], ["N", 0.5102, 0.7986, 0.7016], ["O", 0.5402, 0.5742, 0.821], ["O", 0.8697, 0.4473, 0.678], ["O", 0.925, 0.9457, 0.4792], ["O", 0.2867, 0.2147, 0.487], ["O", 0.6743, 0.7385, 0.7672], ["O", 0.9916, 0.6374, 0.8186], ["Al", 0.3235, 0.5776, 0.9], ["O", 0.4531, 0.9745, 0.8998], ["Al", 0.1196, 0.1242, 0.9106], ["Al", 0.4223, 0.8297, 0.5073], ["Al", 0.7482, 0.3406, 0.6615], ["O", 0.606, 0.6205, 0.9872], ["O", 0.1205, 0.138, 0.9722], ["Al", 0.2177, 0.9, 0.5714], ["N", 0.0717, 0.0018, 0.7934], ["O", 0.1026, 0.5822, 0.6455], ["O", 0.9341, 0.2217, 0.7738], ["Al", 0.9208, 0.0692, 0.8021], ["Al", 0.5973, 0.9502, 0.8713], ["O", 0.6283, 0.1205, 0.4469], ["O", 0.2151, 0.9851, 0.6167], ["O", 0.9431, 0.4903, 0.474], ["N", 0.8277, 0.4671, 0.7697], ["Al", 0.2424, 0.2561, 0.6907], ["O", 0.191, 0.4666, 0.5776], ["Al", 0.9109, 0.902, 0.917], ["O", 0.1043, 0.2353, 0.5494], ["O", 0.4431, 0.1537, 0.7728], ["O", 0.2521, 0.9398, 0.9534], ["O", 0.7526, 0.944, 0.8879], ["Al", 0.6346, 0.6414, 0.5053], ["O", 0.8683, 0.6199, 0.5972], ["O", 0.0082, 0.6185, 0.7225], ["Al", 0.3463, 0.2778, 0.7818], ["O", 0.7824, 0.2432, 0.9102], ["O", 0.2108, 0.0316, 0.8763], ["Al", 0.1529, 0.6219, 0.8235], ["Al", 0.2199, 0.3305, 0.8473], ["Al", 0.2126, 0.604, 0.6017], ["O", 0.3644, 0.9579, 0.8188], ["O", 0.9106, 0.8679, 0.5692], ["Al", 0.4198, 0.9938, 0.767], ["Al", 0.8607, 0.3859, 0.923], ["Al", 0.1196, 0.4468, 0.9114], ["O", 0.3427, 0.2261, 0.8472], ["O", 0.2288, 0.6889, 0.7068], ["Al", 0.7907, 0.3046, 0.7713], ["N", 0.0136, 0.2933, 0.6248], ["O", 0.7465, 0.6437, 0.6935], ["Al", 0.5035, 0.7004, 0.5935], ["Al", 0.0257, 0.4343, 0.6606], ["O", 0.6676, 0.0034, 0.5751], ["O", 0.8256, 0.0108, 0.955], ["N", 0.5002, 0.5424, 0.7309], ["O", 0.9895, 0.8503, 0.8682], ["Al", 0.9852, 0.1638, 0.6634], ["O", 0.8835, 0.381, 0.5506], ["N", 0.5938, 0.2977, 0.6817], ["Al", 0.9484, 0.2493, 0.5716], ["O", 0.1828, 0.2904, 0.7924], ["O", 0.9344, 0.2991, 0.9657], ["O", 0.4036, 0.4103, 0.8062], ["Al", 0.6, 0.6705, 0.7209], ["O", 0.5228, 0.7221, 0.534], ["Al", 0.5126, 0.4356, 0.8464], ["Al", 0.7337, 0.1, 0.7036], ["Al", 0.1596, 0.142, 0.5087], ["Al", 0.5134, 0.9809, 0.5812], ["Al", 0.1277, 0.9234, 0.8406], ["Al", 0.5993, 0.1409, 0.7931], ["Al", 0.0731, 0.2672, 0.7494], ["Al", 0.3063, 0.1011, 0.6314], ["O", 0.9562, 0.7657, 0.6495], ["O", 0.3481, 0.7375, 0.8906], ["O", 0.2953, 0.93, 0.7373], ["O", 0.1351, 0.2835, 0.8948], ["O", 0.8979, 0.098, 0.5606], ["O", 0.6609, 0.2962, 0.8074], ["Al", 0.3699, 0.8629, 0.9274], ["O", 0.7264, 0.3774, 0.6104], ["Al", 0.3577, 0.7773, 0.7252]]}, "definitions": "The barrier for holes is the channel's valence edge less the insulator's, and that for electrons is the insulator's conduction edge less the channel's. By our own rule, the glass's valence edge passes over one filled level for every 20 anions, which in oxides usually puts it 0.2 to 0.7 eV under the highest, and with nitrogen can put it further. Its conduction edge passes over up to as many empty levels that are spread over fewer than ten atoms.", "notes_on_the_results": {"why_null": "On silicon, melts by this potential put the conduction edges of Al₂O₃, AlN and ZrO₂ 0.9 to 1.7 eV below those from internal photoemission. Si₃Ge wasn't compared, but its faces are mostly silicon, so its barriers are left null too where the cations are mostly Al or mostly Zr."}, "run_times": ["r²SCAN and HSE06 on the channel's crystal in our DFT code (8 atoms): 120 s on 16 vCPUs (Intel Xeon).", "melt, quench and vibrations of the glass with PET-MAD, 6 runs (124 atoms): 1,336 to 3,092 s each on 4 vCPUs (AMD EPYC, Intel Xeon).", "r²SCAN relaxation of the glass in our DFT code, 6 runs (124 atoms): 96 to 401 s each on 16 vCPUs (AMD EPYC, Intel Xeon).", "levels of the glass in our DFT code, once with HSE06 and twice with dielectric-dependent PBE0, 6 runs (124 atoms): 102 to 258 s each on 16 vCPUs (AMD EPYC, Intel Xeon).", "melt and quench of the insulator on the channel with PET-MAD, 10 runs (244 atoms): 1,155 to 2,596 s each on 16 vCPUs (AMD EPYC).", "r²SCAN relaxation of the stack in our DFT code, 10 runs (244 atoms): 117 to 360 s each on 16 vCPUs (AMD EPYC, Intel Xeon)."]}